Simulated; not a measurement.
{"formula": "Ca2ScMoO6", "space_group": "P2_1/c", "property": "orbital make-up of the electronic states", "method": {"name": "r²SCAN+U (U = 2.7 eV on Mo), with Löwdin's projections of the states", "program": "our DFT code", "known_error": "In our tests on eleven compounds of Cr to Ni, VASP's U, which acts on other orbitals than our DFT code's, gave the d states 1 to 9 points more of the valence edge, in one made the lowest empty state another band's, and moved the d states' centre up by up to 0.4 eV and the anion's p down by up to 0.6 in the five where those were compared, while another choice of orbitals often changes a share by 10 to 60% of itself."}, "notes": ["Our DFT code projects the states on free atoms' orbitals, made orthogonal by Löwdin's method, and our own script averages over energy, so counts and shares are approximate.", "A shell's centre is the mean energy of the middle 80% of its filled states, over all its element's atoms, and its marks are the means around their 10% and 90% points. Its count includes its share of the bonds, so a formally empty shell has one too.", "What a shell has below the lowest energy that is counted, as in the 2s bands of N, O and F, is left out, so its count can be short.", "Energies are from the valence-band top, and states are counted down to −12 eV. A shell may have gaps between its marks, so its centre is a mean and needn't be a level. Weight in a distant band can pull a mark far out, and the centre too.", "The U lowers the filled states of the shell that it acts on and raises the empty ones, so these figures depend on its size.", "The shares of the highest filled and the lowest empty state are means over any states that are degenerate with them. Those within 0.3 eV can differ, since a flatter band nearby can outweigh that state.", "The rest of the states lies in shells that aren't named, such as most elements' outer s, or in no orbital, as between the atoms. Most metals' empty p shells aren't projected on, so their neighbours' counts and shares take in part of that weight.", "The empty d shell of Ca is projected on for the shares, and not for the counts.", "The d shells of Ca and Sc are wide enough to take in part of the neighbours' states, so their weight in the filled states can be too high.", "The remaining notes are on the crystal's structure and ground state.", "The gap in r²SCAN+U may be too narrow, but a U on Mo or W can also open a gap in a crystal that is really a metal.", "r²SCAN+U can choose the wrong magnetic order, or give one to a crystal that really has none.", "A U can give moments to a compound with one d electron that really has none, as it does the metal SrVO₃, and VO₂, whose ions really pair."], "caution": "The crystal's structure or ground state is in some doubt; see the notes after the results.", "structure": {"cell": {"a": 5.444, "b": 5.632, "c": 9.607, "beta": 125.09}, "sites": [["Ca", "4e", 0.2431, 0.0535, 0.7518], ["Sc", "2a", 0, 0, 0], ["Mo", "2d", 0.5, 0, 0.5], ["O", "4e", 0.1685, 0.1877, 0.455], ["O", "4e", 0.2554, 0.7047, 0.4485], ["O", "4e", 0.3497, 0.0333, 0.2554]], "relaxed_in": "r²SCAN+U (U = 2.7 eV on Mo)", "starting_structure": "a calculated one from the Alexandria database"}, "values": {"filled_shells": {"Sc 3d": {"electrons_per_atom": 1.2, "centre_eV": -4.24, "lower_mark_eV": -6.0, "upper_mark_eV": -2.5}, "Mo 4d": {"electrons_per_atom": 3.5, "centre_eV": -5.18, "lower_mark_eV": -6.3, "upper_mark_eV": -1.0}, "O 2p": {"electrons_per_atom": 5.1, "centre_eV": -3.74, "lower_mark_eV": -5.8, "upper_mark_eV": -2.3}}, "shares_within_0.3_eV_of_the_valence_band_top_percent": {"O 2p": 46, "Mo 4d": 46, "Ca 3d": 2, "Sc 3d": 2, "the rest": 4}, "shares_within_0.3_eV_of_the_conduction_band_bottom_percent": {"Mo 4d": 64, "O 2p": 18, "Sc 3d": 12, "Ca 3d": 3, "the rest": 3}, "shares_of_the_highest_filled_state_percent": {"O 2p": 50, "Mo 4d": 44, "Ca 3d": 1, "the rest": 4}, "shares_of_the_lowest_empty_state_percent": {"Mo 4d": 67, "Sc 3d": 15, "O 2p": 13, "Ca 3d": 2, "the rest": 3}, "other_spins_edge_below_the_valence_band_top_eV": 1.98, "other_spins_edge_above_the_conduction_band_bottom_eV": 0.53, "top_and_bottom_have_opposite_spins": false}, "ground_state": {"method": "r²SCAN+U", "program": "our DFT code", "energy_above_hull_meV_per_atom": 0, "magnetic_order": "ferromagnetic", "kind_of_order_is_decided_in_this_method": false}, "notes_on_the_results": {"notes": ["The remaining notes are on the crystal's structure and ground state.", "The magnetic order is undecided, since the lowest states are too close to rank with confidence.", "The gap depends on the order: in r²SCAN+U and on the same k-points, another state, with opposed spins and no net moment, has a gap that is 0.37 eV wider.", "The electrons with a U may settle in several states, and this is the lowest that a search found in this cell."]}, "run_times": {"this_property": ["Our DFT code, r²SCAN+U single point with density of states, 2 runs (20 atoms, 120 k-points, 700-point k-mesh for the density of states, spin-polarised): 88 to 89 s each on 16 vCPUs (AMD EPYC).", "Of these, the runs added for the analysis of the shells (methods run: r²SCAN+U) used 23 vCPU-minutes.", "Of these, the runs added for the analysis of the band edges (methods run: r²SCAN+U) used 24 vCPU-minutes.", "A calculation may also rest on runs that weren't added for it."]}}